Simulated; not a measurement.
{"film": "amorphous In–Ga–Zn oxide (In:Ga:Zn = 3:2:1)", "defect": "one added H", "method": "Plane-wave PAW DFT in VASP 6.6.1, with the potentials In_d, Ga_d_GW, Zn, O and H, at 450 eV, in a periodic amorphous cell of about 72 metal atoms, made self-consistent at the one k-point (¼, ¼, ¼). Each run begins with a rough one in PBEsol, which in a charged cell gives a BRMIX warning, as it starts from neutral atoms. Every run is a single point at a structure that r²SCAN relaxed in our DFT code, in a cell that a learned potential had quenched. A defect's structure is a minimum from a search about one site. It needn't be the lowest there, nor its charge the stable one. The cell has one defect for about 100 O, and a uniform background cancels any charge. Its O are matched to the perfect film's by the least movement, which also names any vacant site, and a distance from the defect is from the nearest of that site and its H. r²SCAN and LAK are meta-GGAs, and HSE06 is a screened hybrid. A shift is a core electron's binding energy, as XPS sees it, less its element's mean in the perfect cell. An initial-state shift has no hole, and is that of the depth of r²SCAN's 1s level, for the metals too. A shift with the hole comes from the cost in total energy of taking an electron from one atom's O 1s, In 3d, Ga 2p or Zn 2p shell and out of the cell, while the valence electrons relax, without spin, and the atoms and the other core electrons are held. That cost less the 1s level's depth is set against its mean over eight O, or two atoms of that metal, drawn at random from the perfect cell, and the difference is added to the initial-state shift. A defect's cell is aligned with the perfect one on the levels of the half of the atoms that lie furthest from the defect. The atoms described are any hydroxyl's O, the nearest metal to any H on metal and, where electrons are trapped, the nearby metal or pair of metals whose spheres gain most s electrons in r²SCAN. Beside an H, those must also match the metals that hold the electrons in our DFT code. If that leaves no O or no metal, the most changed one is added, which is that within 4 Å whose 1s level the defect moves most, up or down. In, Ga and Zn count as bonded to O within 2.65, 2.35 and 2.5 Å, and to H within 2.45, 2.2 and 2.25, and H to O within 1.3.", "film's_making": "The film is modelled by 8 cubic, periodic and stoichiometric cells of 174 atoms, with no surface and no hydrogen of their own. A learned potential cooled each from a melt, at 10 K/ps from 1,900 to 700 K, at no pressure. r²SCAN relaxed the cells to zero pressure, though a cube keeps a shear stress of about 1 GPa, and aged them: it put a vacancy (neutral, and +2) or a proton at each O, or a hydride beside each metal atom, relaxed, undid that and relaxed again, and kept any form that was over 0.04 eV lower with no O–O or metal–metal bond. A wider search can still find lower ones. A sputtered or ALD film isn't made so, and its structure may differ.", "known_errors": "An initial-state shift can have the wrong sign beside a defect: in our first 450 or so defects, r²SCAN's hole added 0.4 to 1.0 eV at a hydroxyl, and took 0.3 to 1.0 eV from a metal with trapped electrons, 0.2 ± 0.1 from a hydride's metal and 0.1 ± 0.2 from an O beside a vacancy. Beside a charged defect that was alone, with no free carriers, the shifts would be roughly 0.2 eV higher for each positive charge and lower for each negative one, which can be 100% of them, and that isn't added. The few drawn atoms leave the zero of the shifts with a hole unsure by about 0.04 eV, or 8% of a shift of 0.5 eV. In five defects' cells, a cutoff of 600 eV or four k-points moved r²SCAN's shifts by at most 0.01 eV, or 2% of their mean size. Between gases, such shifts were within about 5% of those of PySCF with all electrons, though each metal had only two or three gases. No larger cell was tried, and no second code has repeated a film.", "lab_check": "Against hydroxyls' measured O 1s shifts in eight crystalline hydroxides and oxyhydroxides, r²SCAN's were 14% (0.16 eV) off on average, mostly too small, which passes our bar of 25%. LAK's and HSE06's were 12% off. In amorphous InGaZnO₄, ZnGa₂O₄ and ZnAl₂O₄, seven separations of O 1s from a metal's line, less the same in that metal's own oxide, were 92% (0.23 eV) off in r²SCAN, which misses that bar, though the sources themselves scatter by 0.1 to 0.3 eV. The shifts of metal–metal bonds in GaSe and InSe had the right sign and were 33% too small, but are too few for a test. No shift at a vacancy or a hydride was checked.", "series": "XPS shifts: added H atoms in amorphous In–Ga–Zn oxide (In:Ga:Zn = 3:2:1)", "cell": {"name": "cell 1, site 157", "atoms_with_no_defect": "In36 Ga24 Zn12 O102", "side_Å": 13.07, "film's_density_g/cm³": 6.15}, "charge": "+1", "hydrogen_is": "a hydroxyl", "atoms_within_4_Å_of_the_defect_or_described_below,_by_their_numbers_in_this_cell,_xyz_in_Å": "H 174: 0.00 0.00 0.00; O 73: -0.97 -0.06 -0.30; O 151: 1.54 -0.01 0.36; Ga 48: -1.05 -0.21 -2.16; O 125: -0.36 1.79 1.72; In 10: -2.22 1.19 0.78; O 157: 0.62 -1.03 -2.40; O 99: 0.01 -2.74 0.43; In 7: 2.47 0.37 -1.40; In 12: 1.91 -1.94 1.10; O 139: 0.44 -1.26 2.71; In 4: 1.98 1.98 1.27; In 0: -1.41 -2.06 1.82; Ga 54: -0.06 0.49 3.14; O 106: -2.00 -0.14 2.71; O 156: 2.54 2.35 -0.72; O 153: -1.26 1.28 -3.20; In 17: 0.52 -3.27 -1.60; O 137: -2.80 -0.81 -2.44; O 104: 1.72 1.17 3.22; O 110: 2.41 -3.06 -0.77", "about_this_form": ["The film doesn't go back once this defect is undone, so its changes include a lasting rearrangement."], "atoms": [{"line": "O 1s of atom 73", "is": "a hydroxyl's O", "neighbours_(and_how_many_O_each_metal_has)": "Ga at 1.87 Å (4 O), In at 2.07 Å (6 O); H at 1.019 Å", "from_the_defect_Å": 1.02, "in_the_perfect_film": "Ga at 1.84 Å (4 O), In at 2.04 Å (6 O), In at 2.28 Å (6 O)", "moved_from_there_Å": 0.46, "initial-state_shift_in_r²SCAN_eV": 0.86, "of_which_the_change_from_the_perfect_film_eV": 1.2, "shift_with_the_hole_eV": {"r²SCAN": 1.5, "LAK": 1.61, "HSE06": 1.51}}, {"line": "In 3d of atom 10", "is": "the most changed metal within 4 Å", "neighbours": "O at 2.02, 2.07, 2.17, 2.22, 2.35 and 2.49 Å; nearest metal In at 3.09 Å", "from_the_defect_Å": 2.64, "in_the_perfect_film": "O at 2.04, 2.04, 2.17, 2.20, 2.34 and 2.49 Å; nearest metal In at 3.07 Å", "moved_from_there_Å": 0.12, "initial-state_shift_in_r²SCAN_eV": 0.25, "of_which_the_change_from_the_perfect_film_eV": 0.51, "shift_with_the_hole_eV": {"r²SCAN": 0.3, "LAK": 0.32, "HSE06": 0.29}}], "other_atoms_within_4_Å": {"columns": "the atom (and its neighbours), its distance from the defect in Å, its initial-state shift in r²SCAN, and the change in that from the perfect film, in eV", "rows": ["O 151 (In3) 1.58 -0.03 0.48", "Ga 48 (4 O) 2.41 0.18 0.26", "O 125 (In3Ga) 2.51 0.16 -0.02", "O 157 (In2GaZn) 2.69 0.55 0.07", "O 99 (In4) 2.77 -0.48 -0.02", "In 7 (5 O) 2.87 0.24 0.13", "In 12 (6 O) 2.94 -0.20 0.13", "O 139 (In3Ga) 3.02 -0.16 0.15", "In 4 (6 O) 3.07 0.02 0.13", "In 0 (5 O, was 6 O) 3.09 -0.05 -0.15", "Ga 54 (5 O) 3.18 -0.20 0.01", "O 106 (In2Ga2) 3.37 0.56 0.09", "O 156 (In3) 3.53 -0.54 0.12", "O 153 (InGaZn) 3.66 -0.12 0.00", "In 17 (5 O) 3.68 0.34 -0.02", "O 137 (InGa2) 3.80 0.16 0.10", "O 104 (In3Ga) 3.84 -0.55 0.06", "O 110 (In2Ga) 3.97 0.17 0.04"]}, "initial-state_shifts_in_r²SCAN_of_the_cell's_101_O_other_than_a_hydroxyl's": {"mean_change_from_the_perfect_film_of_the_11_within_4_Å_eV": 0.1, "greatest_eV": {"here": 1.07, "at_the_same_sites_in_the_perfect_film": 1.12}, "number_over_+0.8_eV": {"here": 1, "at_the_same_sites_in_the_perfect_film": 1}}, "rough_addition_to_the_shifts_beside_the_defect_if_it_were_alone,_with_no_background_or_free_carriers,_as_a_point_charge_in_the_film's_calculated_static_permittivity_eV": 0.18, "mean_seconds_for_one_hole_on_16_vCPUs,_with_the_last_two_starting_from_r²SCAN's_orbitals": {"the start in PBEsol": 242, "r²SCAN": 390, "LAK": 466, "HSE06": 2833}, "run_times": ["r²SCAN ground state, with core levels and field gradients, in VASP, 2 runs (174 to 175 atoms): 656 to 734 s each on 16 vCPUs (AMD EPYC).", "single points with a core hole in r²SCAN, then LAK, then HSE06, in VASP, 2 runs (175 atoms): 3,550 to 4,317 s each on 16 vCPUs (Intel Xeon).", "LAK ground state, with core levels and field gradients, in VASP (175 atoms): 578 s on 16 vCPUs (AMD EPYC).", "HSE06 ground state, with core levels and field gradients, in VASP (175 atoms): 2,844 s on 16 vCPUs (AMD EPYC)."]}